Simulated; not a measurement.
{"series": "β-Hydride elimination from NMe2 in Zr(NMe2)Z3, in the gas", "what_changes": "the ligand Z, which stays", "about": "These values are gathered from the members' own records, and the series may have further members that aren't given here. A pair of members is compared in the methods that have both. The methods disagree on it if two put it in opposite orders, each by more than any stated margin, and it's otherwise too close to tell if one is within that margin. Signs are counted likewise. A percentage is null where the mean size is within the margin. Agreement between methods doesn't show that they're right.", "quantities": [{"quantity": "the reaction's enthalpy at 298 K, in kJ/mol", "methods_and_checks": ["Single points, in Gaussian bases, on PBE0-D3(BJ) structures, with shared vibrational and spin–orbit terms. CCSD(T) is in a triple-zeta basis, with MP2's correction to quadruple zeta. A member may never have been made. The check that follows covers only the members that are marked as within it. On 16 measured enthalpies of reductive elimination (of H2, CH4, SiH4 or a halogen, mostly from groups 13 and 14), ωB97M-V is off by a mean of 11 kJ/mol (3.7%), and passes the marks that were set beforehand."], "members": [{"member": "ZrCl3(NMe2) (Z = Cl)", "ωB97M-V": 229.8, "PBE0-D3(BJ)": 245.1, "r²SCAN-D4": 241.5, "ωB97M(2)": 238.1, "CCSD(T)": 233.4}, {"member": "Zr(NMe2)4 (Z = NMe2, dimethylamido)", "ωB97M-V": 184.3, "PBE0-D3(BJ)": 198.2, "r²SCAN-D4": 191.7, "ωB97M(2)": 187.3, "CCSD(T)": 184.8}, {"member": "Zr(NMe2)(OMe)3 (Z = OMe, methoxo)", "ωB97M-V": 182.5, "PBE0-D3(BJ)": 196.8, "r²SCAN-D4": 192.8, "ωB97M(2)": 186.3, "CCSD(T)": 184.6}], "agreement": {"margin": 4.0, "all methods": {"on_each_member's_sign": {"agree": 3, "disagree": 0}, "on_each_pair's_order": {"agree": 2, "disagree": 0, "too_close_to_tell": 1}}, "PBE0-D3(BJ) against ωB97M-V": {"on_each_member's_sign": {"agree": 3, "disagree": 0}, "on_each_pair's_order": {"agree": 2, "disagree": 0, "too_close_to_tell": 1}, "mean_difference": 14.5, "mean_absolute_difference_as_percent_of_the_mean_size": 7.3, "mean_absolute_difference_in_changes_between_members_as_percent_of_their_mean_size": 3.0}, "r²SCAN-D4 against ωB97M-V": {"on_each_member's_sign": {"agree": 3, "disagree": 0}, "on_each_pair's_order": {"agree": 2, "disagree": 0, "too_close_to_tell": 1}, "mean_difference": 9.8, "mean_absolute_difference_as_percent_of_the_mean_size": 4.9, "mean_absolute_difference_in_changes_between_members_as_percent_of_their_mean_size": 9.1}, "ωB97M(2) against ωB97M-V": {"on_each_member's_sign": {"agree": 3, "disagree": 0}, "on_each_pair's_order": {"agree": 2, "disagree": 0, "too_close_to_tell": 1}, "mean_difference": 5.03, "mean_absolute_difference_as_percent_of_the_mean_size": 2.5, "mean_absolute_difference_in_changes_between_members_as_percent_of_their_mean_size": 11.2}, "CCSD(T) against ωB97M-V": {"on_each_member's_sign": {"agree": 3, "disagree": 0}, "on_each_pair's_order": {"agree": 2, "disagree": 0, "too_close_to_tell": 1}, "mean_difference": 2.07, "mean_absolute_difference_as_percent_of_the_mean_size": 1.0, "mean_absolute_difference_in_changes_between_members_as_percent_of_their_mean_size": 6.6}}}, {"quantity": "the saddle point's enthalpy over the separate reactants at 298 K, in kJ/mol", "methods_and_checks": ["Single points, in Gaussian bases, on PBE0-D3(BJ) structures, with shared vibrational and spin–orbit terms. CCSD(T) is in a triple-zeta basis, with MP2's correction to quadruple zeta. A member may never have been made. The check that follows covers only the members that are marked as within it. A check on 9 measured activation energies (of β-hydride elimination from alkyls of B, Al and Ga, and of the decay of SiH4, Si2H6 and GeH4) missed its marks, as only 5 gave a saddle in PBE0. With ωB97M-V added for such saddles, 9 of the same cases give one, and ωB97M-V is off by a mean of 10 kJ/mol (6.3%), and most on Si2H6, whose saddle lies under its products. Its changes between like molecules are 83% off, and too few are clear for a verdict."], "members": [{"member": "ZrCl3(NMe2) (Z = Cl)", "note": "In enthalpy the saddle lies below the separate products, so parting those takes more than this barrier.", "ωB97M-V": 182.8, "PBE0-D3(BJ)": 191.6, "r²SCAN-D4": 184.5, "ωB97M(2)": 188.5, "CCSD(T)": 185.2}, {"member": "Zr(NMe2)4 (Z = NMe2, dimethylamido)", "note": "In enthalpy the saddle lies below the separate products, so parting those takes more than this barrier.", "ωB97M-V": 165.4, "PBE0-D3(BJ)": 176.5, "r²SCAN-D4": 167.8, "ωB97M(2)": 168.4, "CCSD(T)": 165.2}, {"member": "Zr(NMe2)(OMe)3 (Z = OMe, methoxo)", "note": "In enthalpy the saddle lies below the separate products, so parting those takes more than this barrier.", "ωB97M-V": 167.9, "PBE0-D3(BJ)": 174.8, "r²SCAN-D4": 162.5, "ωB97M(2)": 171.5, "CCSD(T)": 169.6}], "agreement": {"margin": 4.0, "all methods": {"on_each_member's_sign": {"agree": 3, "disagree": 0}, "on_each_pair's_order": {"agree": 2, "disagree": 1}}, "PBE0-D3(BJ) against ωB97M-V": {"on_each_member's_sign": {"agree": 3, "disagree": 0}, "on_each_pair's_order": {"agree": 2, "disagree": 0, "too_close_to_tell": 1}, "mean_difference": 8.93, "mean_absolute_difference_as_percent_of_the_mean_size": 5.2, "mean_absolute_difference_in_changes_between_members_as_percent_of_their_mean_size": 24.1}, "r²SCAN-D4 against ωB97M-V": {"on_each_member's_sign": {"agree": 3, "disagree": 0}, "on_each_pair's_order": {"agree": 2, "disagree": 0, "too_close_to_tell": 1}, "mean_difference": -0.433, "mean_absolute_difference_as_percent_of_the_mean_size": 1.8, "mean_absolute_difference_in_changes_between_members_as_percent_of_their_mean_size": 44.8}, "ωB97M(2) against ωB97M-V": {"on_each_member's_sign": {"agree": 3, "disagree": 0}, "on_each_pair's_order": {"agree": 2, "disagree": 0, "too_close_to_tell": 1}, "mean_difference": 4.1, "mean_absolute_difference_as_percent_of_the_mean_size": 2.4, "mean_absolute_difference_in_changes_between_members_as_percent_of_their_mean_size": 15.5}, "CCSD(T) against ωB97M-V": {"on_each_member's_sign": {"agree": 3, "disagree": 0}, "on_each_pair's_order": {"agree": 2, "disagree": 0, "too_close_to_tell": 1}, "mean_difference": 1.3, "mean_absolute_difference_as_percent_of_the_mean_size": 0.8, "mean_absolute_difference_in_changes_between_members_as_percent_of_their_mean_size": 14.9}}}]}